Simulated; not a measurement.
{"material": "amorphous Zr₄₀Hf₃₂Al₂₈ oxide", "family": "amorphous high-κ oxides", "design": {"base": "Al", "second": "Hf", "second_percent": 32, "third": "Zr", "third_percent": 40, "fourth": null, "fourth_percent": 0, "nitrogen": 0}, "nominal_atomic_percent": {"Al": 9.79, "Hf": 11.19, "O": 65.03, "Zr": 13.99}, "method": "One cell of this glass, which learned potentials quenched from the melt and DFT then relaxed. One cell's values scatter about the glass's. Springs kept the hot anions from pairing. So fast a quench leaves more disorder than a real glass has, and the composition may really crystallise or unmix. VASP then calculated the cells in r²SCAN+rVV10 at one k-point, without spin. A cell counts as relaxed if no force is over 0.15 eV/Å. A learned potential proposes how the ions follow a strain or a field, and directions in which it slides are pinned. That can leave one cell's modulus a fifth too high. The moduli are Voigt's averages, an upper bound. Neighbours are counted within 1.32 times the cation's usual distance to its three nearest anions, and their means are over the cations. The mean bond length averages each kind of bond's median. The formation energy is from the elements' crystals and molecules, whose runs had their own cutoff and k-meshes, with no correction. The electrons' responses are plain r²SCAN's. The spectrum is of independent electrons on a finer mesh, with the empty bands raised by HSE06's shift. Tauc's line is fitted where α is 30,000 to 200,000 per cm, and no gap is given where it ends well below the cells' lowest transitions. The index is at 633 nm, from ε∞ in a finite field, with that spectrum's dispersion.", "check_against_measurements": {"summary": "Against measurements on dense films and bulk glasses of oxides and oxynitrides, this method's mean error, and its root-mean-square error in a change, were: density 1% low and 5% (45 cases); Young's modulus 18% low and 21% (29 cases); index 1% high and 3% (34 cases); dielectric constant κ 3% low and 37% (76 cases); Tauc gap 13% low and 23% (31 cases, and 1 with no value). Over amorphous materials of all sorts, they were 1% high and 2% for 50 bond lengths, and 1% high and 13% for 53 coordination numbers. No formation energy or thermal conductivity was compared.", "properties": {"density": {"bar": "met", "least_change_taken_as_resolved": "12%"}, "Young's modulus": {"bar": "missed, with an error in a change of 21% (23% among films), against a bar of 11% and 64% for predicting no change", "least_change_taken_as_resolved": "26%"}, "refractive index": {"bar": "missed, with an error in a change of 4.1% among films, against a bar of 3.5% and 19% for predicting no change", "least_change_taken_as_resolved": "7%"}, "dielectric constant κ": {"bar": "missed, with an error in a change of 37% (45% among films), against a bar of 15% and 90% for predicting no change", "least_change_taken_as_resolved": "57%"}, "Tauc gap": {"bar": "missed, with an error in a change of 23%, against a bar of 9% and 39% for predicting no change", "least_change_taken_as_resolved": "26%"}, "mean bond length": {"bar": "missed, with an error in a change of 2.7% among films, against a bar of 2% and 22% for predicting no change", "least_change_taken_as_resolved": "4%"}, "mean coordination number": {"bar": "missed, with an error in a change of 13% (15% among films), against a bar of 10% and 69% for predicting no change", "least_change_taken_as_resolved": "17%"}}}, "known_limit": "In the comparison with measurements, five of nine films with much La or Zr had a calculated κ of 1.6 to 1.8 times the measured one, though two of LaLuO₃ had a third too little. So a rise in κ that comes from adding either may not be real.", "atoms_in_the_cell": {"Al": 10, "Hf": 12, "O": 67, "Zr": 14}, "density_g_per_cm3": 6.125, "youngs_modulus_gpa": 150.067, "mean_coordination": 5.806, "mean_bond_length_angstrom": 2.048, "formation_energy_ev_per_atom": -3.547, "static_dielectric_constant": 15.481, "refractive_index": 2.003, "tauc_gap_ev": 5.35, "bulk_modulus_gpa": 130.419, "shear_modulus_gpa": 57.355, "electronic_dielectric_constant": 3.895, "hse06_gap_between_levels_at_gamma_ev": 5.185, "failures": [], "structure_from_the_learned_potential": {"cubic_cell_side_angstrom": 10.901, "positions_angstrom": {"Al": [[9.704, 0.008, 7.095], [5.781, 2.261, 8.491], [0.63, 0.114, 9.684], [7.951, 5.42, 3.963], [1.994, 8.112, 9.409], [6.671, 1.85, 0.342], [3.085, 5.358, 9.594], [2.854, 4.75, 3.976], [9.1, 1.875, 8.908], [4.728, 7.615, 7.816]], "Hf": [[2.173, 10.165, 6.951], [3.043, 10.199, 0.954], [4.987, 4.779, 6.804], [1.001, 1.984, 1.673], [5.854, 10.896, 6.271], [10.368, 7.596, 6.995], [4.018, 3.119, 0.953], [5.685, 9.879, 9.495], [5.634, 2.75, 3.74], [10.59, 4.945, 5.335], [1.305, 8.019, 3.684], [9.233, 7.767, 2.755]], "O": [[0.658, 7.202, 8.707], [7.696, 3.372, 0.745], [7.459, 1.928, 9.499], [2.243, 6.211, 3.163], [9.732, 3.126, 4.655], [10.304, 1.204, 3.066], [0.557, 5.594, 0.091], [0.203, 7.285, 2.154], [1.898, 4.186, 8.968], [9.935, 0.304, 8.903], [8.437, 5.018, 5.616], [5.717, 6.743, 6.523], [3.999, 5.964, 8.211], [5.725, 7.725, 9.338], [2.218, 1.201, 5.98], [5.133, 0.508, 8.35], [10.511, 0.423, 5.542], [10.432, 3.461, 1.722], [6.075, 3.849, 5.39], [8.972, 5.848, 9.693], [4.149, 4.935, 0.044], [2.045, 3.677, 1.311], [8.225, 10.281, 6.209], [0.584, 6.864, 5.3], [8.225, 1.052, 1.315], [10.358, 5.539, 7.234], [5.633, 2.167, 1.839], [5.268, 2.632, 10.266], [1.169, 4.045, 3.94], [9.665, 3.437, 9.42], [0.802, 3.392, 6.414], [2.963, 1.285, 0.839], [2.019, 1.354, 3.389], [9.161, 1.873, 7.156], [4.502, 10.102, 2.596], [6.571, 4.049, 8.17], [4.648, 7.192, 2.261], [2.083, 9.533, 2.521], [3.111, 8.621, 8.031], [9.061, 7.777, 5.347], [6.695, 5.946, 10.781], [2.889, 6.957, 10.355], [6.141, 0.123, 0.203], [5.908, 9.161, 7.449], [3.964, 10.25, 6.048], [8.983, 8.194, 0.737], [4.203, 3.026, 7.703], [0.164, 9.535, 7.278], [1.754, 0.814, 8.464], [9.64, 5.659, 3.335], [7.949, 9.55, 2.817], [7.35, 3.957, 3.247], [8.501, 7.759, 7.895], [4.19, 9.142, 10.703], [7.714, 9.579, 9.688], [10.37, 9.185, 3.629], [1.573, 9.619, 10.261], [7.311, 6.981, 3.488], [6.574, 1.767, 6.844], [6.461, 8.471, 0.909], [7.705, 1.548, 4.221], [1.93, 9.429, 5.072], [0.291, 0.957, 0.232], [3.423, 4.735, 5.604], [4.917, 1.116, 4.615], [4.075, 3.826, 3.029], [6.208, 9.274, 4.847]], "Zr": [[7.641, 4.307, 9.918], [7.896, 10.066, 0.765], [7.853, 7.496, 9.971], [0.639, 2.011, 4.813], [8.757, 2.673, 2.457], [10.855, 5.118, 9.205], [9.101, 10.745, 4.174], [0.645, 5.253, 1.989], [4.866, 6.972, 0.315], [2.272, 2.619, 7.573], [3.275, 10.797, 4.124], [7.974, 2.955, 5.882], [5.907, 8.558, 2.91], [7.302, 8.081, 6.171]]}}, "structure_relaxed_by_dft": {"cubic_cell_side_angstrom": 10.888, "positions_angstrom": {"Al": [[9.691, 0.01, 7.083], [5.777, 2.246, 8.485], [0.633, 0.116, 9.67], [7.915, 5.411, 3.966], [1.99, 8.107, 9.407], [6.672, 1.837, 0.348], [3.074, 5.348, 9.592], [2.846, 4.732, 3.98], [9.101, 1.858, 8.915], [4.722, 7.595, 7.804]], "Hf": [[2.181, 10.16, 6.956], [3.072, 10.201, 0.957], [4.983, 4.764, 6.801], [0.997, 1.992, 1.662], [5.852, 10.88, 6.259], [10.36, 7.598, 6.97], [4.021, 3.119, 0.962], [5.679, 9.852, 9.472], [5.635, 2.736, 3.74], [10.571, 4.946, 5.319], [1.316, 8.021, 3.667], [9.219, 7.759, 2.807]], "O": [[0.66, 7.204, 8.679], [7.702, 3.364, 0.741], [7.456, 1.914, 9.492], [2.246, 6.202, 3.175], [9.708, 3.13, 4.654], [10.308, 1.219, 3.064], [0.578, 5.588, 0.077], [0.185, 7.272, 2.168], [1.896, 4.178, 8.948], [9.926, 0.283, 8.89], [8.406, 5.025, 5.619], [5.696, 6.725, 6.502], [3.992, 5.948, 8.205], [5.726, 7.702, 9.323], [2.223, 1.197, 5.961], [5.132, 0.503, 8.337], [10.497, 0.426, 5.531], [10.421, 3.473, 1.721], [6.07, 3.844, 5.38], [8.961, 5.839, 9.67], [4.146, 4.927, 0.048], [2.053, 3.683, 1.321], [8.206, 10.276, 6.191], [0.566, 6.868, 5.281], [8.212, 1.042, 1.344], [10.343, 5.544, 7.211], [5.638, 2.156, 1.838], [5.285, 2.638, 10.258], [1.159, 4.038, 3.929], [9.664, 3.426, 9.406], [0.786, 3.388, 6.401], [2.959, 1.298, 0.811], [2.026, 1.365, 3.374], [9.155, 1.864, 7.161], [4.5, 10.108, 2.591], [6.578, 4.036, 8.134], [4.626, 7.186, 2.273], [2.084, 9.527, 2.505], [3.119, 8.611, 8.035], [9.058, 7.799, 5.293], [6.69, 5.927, 10.773], [2.884, 6.949, 10.349], [6.133, 0.114, 0.2], [5.9, 9.135, 7.431], [3.959, 10.227, 6.048], [8.952, 8.168, 0.758], [4.215, 3.017, 7.713], [0.173, 9.532, 7.26], [1.746, 0.822, 8.444], [9.604, 5.646, 3.342], [7.936, 9.532, 2.828], [7.322, 3.962, 3.228], [8.494, 7.745, 7.86], [4.188, 9.119, 10.693], [7.705, 9.557, 9.672], [10.376, 9.206, 3.609], [1.577, 9.618, 10.253], [7.278, 6.976, 3.51], [6.569, 1.763, 6.84], [6.44, 8.453, 0.909], [7.687, 1.564, 4.22], [1.936, 9.409, 5.066], [0.278, 0.98, 0.213], [3.391, 4.668, 5.622], [4.921, 1.1, 4.625], [4.068, 3.809, 3.039], [6.192, 9.265, 4.842]], "Zr": [[7.627, 4.292, 9.9], [7.881, 10.044, 0.768], [7.848, 7.482, 9.967], [0.637, 2.015, 4.802], [8.743, 2.689, 2.454], [10.836, 5.118, 9.179], [9.087, 10.741, 4.158], [0.646, 5.251, 1.978], [4.862, 6.963, 0.323], [2.278, 2.634, 7.544], [3.261, 10.794, 4.135], [7.962, 2.96, 5.899], [5.889, 8.557, 2.914], [7.289, 8.05, 6.151]]}}, "run_times": ["melt and quench on the learned potential PET-MAD-S 1.6 (with VASP's single points, to correct its pressure), 6 runs (100 to 103 atoms): 8,563 to 9,561 s each on 4 vCPUs (AMD EPYC).", "r²SCAN+rVV10 relaxation in VASP, 6 runs (100 to 103 atoms): 291 to 661 s each on 16 vCPUs (AMD EPYC, Intel Xeon).", "r²SCAN response to a field in VASP, 4 runs (100 to 103 atoms): 1,400 to 1,988 s each on 16 vCPUs (AMD EPYC).", "r²SCAN+rVV10 force constants in VASP, 4 runs (100 to 103 atoms): 592 to 829 s each on 16 vCPUs (AMD EPYC, Intel Xeon).", "r²SCAN+rVV10 elastic constants in VASP, 6 runs (100 to 103 atoms): 756 to 1,063 s each on 16 vCPUs (AMD EPYC, Intel Xeon).", "HSE06 levels in VASP, 4 runs (100 to 103 atoms): 240 to 320 s each on 16 vCPUs (AMD EPYC).", "r²SCAN optical spectrum in VASP, 4 runs (100 to 103 atoms): 515 to 825 s each on 16 vCPUs (AMD EPYC, Intel Xeon)."]}